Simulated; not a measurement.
{"formula": "Sc2W3O12", "space_group": "Pbcn", "property": "point defect", "of": {"defect": "Zr on Sc's site"}, "method": {"name": "r²SCAN supercell at one k-point, searched from several starting structures in PBEsol, relaxed in VASP, given its energies by single points in our DFT code, corrected for its size, and set against HSE06's band edges", "program": "VASP 6.6.1 for the supercells' structures, with our DFT code for their energies, our DFT code for the band edges and the permittivity, and pydefect 0.10.1 for the correction", "known_error": "Twenty donors' levels were 0.15 eV from measured ones on average, but the seven deeper than 0.1 eV were 0.4 off and the worst 1.4; formation energies were 0.5 eV off for Schottky and Frenkel pairs, nearly all in halides, and a like calculation of neutral oxygen vacancies was 0.8 eV off. All those tests but the oxygen vacancies' had VASP's energies for the supercells, and not our DFT code's. The cells weren't relaxed again in our DFT code, which would usually change the energies only slightly. A capture's relaxation and emission peak are more sensitive to that."}, "notes": ["Charges from +1 to −3 were calculated, in a supercell of 68 atoms whose images lie 9.6 Å apart. There, at one mean-value k-point, away from Γ, VASP relaxed 19 defect structures with PBEsol, and then, with r²SCAN, the best at each charge that the defect held. A relaxation stops, often at its first step in the second functional, once it is predicted to gain under 4 meV more in the first or 8 meV in the second, and that gain is counted. One that runs out of steps may have up to 50 meV left. The size correction (after Kumagai and Oba) uses a static permittivity of 7.2 to 7.7 by axis.", "The remaining notes are on the crystal's structure and ground state.", "In a wide-gap oxide of Ti, V, Nb, Ta, Mo or W, the gap in r²SCAN is typically 0 to 15% below the measured edge of absorption, by our tests."], "caution": "Some of these results are doubtful; see the notes after them.", "values": {"host_band_gap_eV": 5.75, "stable_charges": [1, 0], "further_charges_may_be_stable": true, "transition_levels": [{"charges": "+1/0", "above_valence_band_eV": 4.98, "below_conduction_band_eV": 0.77}], "formation_energy_with_fermi_level_at_valence_band_top_eV": {"+1": -3.27, "0": 1.72, "-2": 13.79}, "formation_energy_with_fermi_level_in_mid_gap_eV": -0.39, "growth_for_these_energies": {"favours_the_defect": "most", "chemical_potentials_from_elements_at_0_K_eV": {"Zr": -5.85, "Sc": -5.74}, "in_equilibrium_with": ["solid Sc₂WO₆ (structure by analogy)", "solid W₁₇O₄₇ from the Materials Project", "solid ZrO₂ from the Materials Project"]}, "unpaired_electrons": {"+1": 0, "0": 1}, "capture_of_a_carrier": {"charge_before": 0, "captures": "hole", "zero_phonon_line_eV": 4.98, "relaxation_energy_eV": 0.39, "mean_phonon_energy_meV": 97, "huang_rhys_factor": null, "classical_barrier_to_nonradiative_capture_eV": null, "emission_peak_if_radiative_eV": 4.6, "emission_width_at_300_K_eV": 0.47}}, "structure": {"cell": {"a": 13.365, "b": 9.621, "c": 9.718}, "sites": [["Sc", "8d", 0.119, 0.2493, 0.0342], ["W", "4c", 0, 0.9755, 0.25], ["W", "8d", 0.1444, 0.3959, 0.3809], ["O", "8d", 0.0275, 0.3216, 0.4247], ["O", "8d", 0.0604, 0.1301, 0.8742], ["O", "8d", 0.0904, 0.0828, 0.1689], ["O", "8d", 0.1397, 0.4219, 0.9081], ["O", "8d", 0.1692, 0.3634, 0.2044], ["O", "8d", 0.2392, 0.3212, 0.4853]], "relaxed_in": "r²SCAN", "starting_structure": "a measured one from the Crystallography Open Database"}, "ground_state": {"method": "r²SCAN", "program": "our DFT code", "energy_above_hull_meV_per_atom": 0, "magnetic_order": "none"}, "notes_on_the_results": {"notes": ["Aligned by the mean electrostatic potential, HSE06's valence-band top lies 0.69 eV below r²SCAN's, and its conduction-band bottom 0.50 eV above r²SCAN's, whose gap is 4.56 eV with the supercell's settings. These values leave out spin–orbit coupling, which hardly changes the ground state's gap. Unless it is said below, a deep level stays put while those edges move, so its depth changes by that edge's shift.", "The formation energies and levels are from single points in our DFT code with r²SCAN, at the same k-point, on the structures that VASP relaxed: the perfect cell's and the defect's at charges of +1, 0, −1, −2 and −3. The elements' energies are our DFT code's too, as the chemical potentials are. The structures, the spins, the orbitals that decide which states count and the relaxation that follows a capture are VASP's. So are r²SCAN's own gap and band edges above, and the energy by which the perfect crystal traps a carrier, which therefore compares only roughly with the energies here.", "It isn't clear whether one of its orbitals shifts with a band edge from r²SCAN to HSE06, which leaves its acceptor level (between 5.38 and 5.75 eV above the valence-band top) unsettled.", "At a charge of +1, it has 6 O at 2.06 to 2.12 Å, where Sc had 6 O at 2.07 to 2.12 Å. At a charge of 0, with one unpaired electron and 60% of the atoms' spin on one Zr and three W, it has 6 O at 2.07 to 2.12 Å, where Sc had 6 O at 2.07 to 2.12 Å.", "At a charge of 0 the defect can capture a hole from the valence-band top, which frees 4.98 eV. The atoms then move, by 0.7 amu^½ Å in mass-weighted distance, and give 0.39 eV to phonons, so the emission peaks at 4.60 eV. Of that relaxation, 0.29 eV is the correction for the cell's size, mostly for the ions' polarisation beyond it. The motion and its forces are only those within the cell. By the forces that set off that motion, the phonons' mean energy is 97 meV. That makes the band 0.46 eV wide at half its height in the cold, and 0.47 eV at 300 K. The classical barrier to capture and the Huang–Rhys factor are too sensitive to the small forces that were left on the initial structure to be given. Any error in HSE06's gap passes into these energies. Stiff modes rule the phonons' mean energy, so a Huang–Rhys factor made from it would be a lower bound. This isn't the light of a transition within Zr's own d or f shells, which wasn't calculated. The hole is taken from its band's edge, though by this method it first traps itself in this crystal, by 0.59 eV, which would lower the zero-phonon line by as much. In our tests in GaN, this method's emission peaks were 0.15 to 0.9 eV too low.", "Where Zr has a partly filled d or f shell, its levels are less sure, since r²SCAN misplaces such a shell. At a charge of −1 the extra electrons spread widely from each of the search's usual starting structures that settled in PBEsol, whose conduction band lies too low. So four distorted starting structures were relaxed again at a k-point where that band lies 0.18 eV higher. None gave a settled structure with those electrons localised in the gap. A DX centre isn't ruled out.", "These numbers aren't settled, and are only for information. With the Fermi level at the valence-band top, the formation energy came out at 7.59 eV at a charge of −1.", "With the Fermi level at the valence-band top, the formation energy is 20.70 eV at a charge of −3. By these runs that charge is never stable, and in a larger cell the defect may not keep it.", "O₂ is taken as no richer than at 1000 K and 1 bar, and all else is at 0 K. With the Fermi level less than 3.27 eV above the valence-band top its energy is below zero, so it would form until it had pushed the Fermi level back.", "At a charge of −2, where it isn't stable, the last carriers may be the band's own, which only so small a cell holds near the defect. Only the nearest neighbours are listed, so longer bonds may be left out. In such a compound of W, HSE06's gap may be too wide as well as too narrow, and the levels' depths err with it. The edges' error also passes into the formation energies of charged states, and of those with a shallow or localised carrier."]}, "run_times": {"this_property": ["Our DFT code, r²SCAN single point (68 atoms, 8 k-points): 11 s on 16 vCPUs (AMD EPYC).", "Our DFT code, r²SCAN single point, 6 runs (68 atoms, 1 k-point): from 12 s to 77 s (spin-polarised) on 4 vCPUs (Intel Xeon), summing to 4.0 min.", "Our DFT code, HSE06 single point with band energies (68 atoms, 4 k-points, bands at 3 k-points): 7.9 min on 32 vCPUs (Intel Xeon).", "Our DFT code, r²SCAN single point with band energies (68 atoms, 3×3×3 k-mesh, bands at 4 k-points): 22 s on 16 vCPUs (AMD EPYC).", "Our DFT code, r²SCAN DFPT Γ-point phonons, permittivity and Born charges with their ground state (68 atoms, 8 k-points, further k-points of its own for the field's response): 5.4 min on 16 vCPUs (AMD EPYC).", "pydefect, finite-size charge corrections, 23 runs: 1 to 2 s each on 4 vCPUs, summing to 42 s.", "Its runs, timed or not, include those on the perfect crystal, and any on an element, but not those behind its hull of competing phases."]}}